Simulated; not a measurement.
{"material": "amorphous SiO₂", "defect": "Si in place of O", "method": "These results are calculated by density functional theory, in the hybrid HSE06 unless a key names another functional. The film is modelled by 6 periodic cells, with no surface, which were chosen from 12 for a low energy, a wide gap and few dangling bonds. First the learned potential PET-MAD-S 1.6 quenched them from the melt at about 80 K/ps, with springs to keep hot anions from pairing. r²SCAN then aged each by keeping whichever of over 100 local disturbances lowered it, and r²SCAN+rVV10 relaxed it to zero stress. Plain r²SCAN then relaxed its atoms once more. Each site is a random O atom of a cell. The film only relaxes about the defect, and isn't melted or annealed with it, so an impurity that was there during growth may be bonded otherwise. Our plane-wave PAW DFT code relaxed each charge at fixed volume and spin, first in r²SCAN (500 eV) from distorted starts and from the neighbouring charges' structures, and then in HSE06 (450 eV) from the best of those, at the k-point (¼, ¼, ¼), with Γ too for the band edges. Spin–orbit coupling and zero-point motion are left out. Charged cells have Kumagai and Oba's correction, and vertical levels that of Gake et al., both in our own code, with the film's dielectric constants from perturbation theory in r²SCAN, at Γ in one to three of its cells.", "known_error": "In our tests, mostly on vacancies, H and main-group guests in oxides and nitrides, a site's thermodynamic level in HSE06 moved by 0.05 eV in VASP at the same structures (root mean square), by 0.2 in a cell four times as large, and by 0.2 with 60% more starts, which moved a mean of six sites by 0.1. Most hardly moved, and a few by 1 eV or more. Those starts moved HSE06's vertical levels by 0.4 eV, and formation energies in both HSE06 and r²SCAN by 0.2, apart from two sites in Si₃N₄. Where we compared them, HSE06's gaps of such cells lay from about 1.5 eV under measured ones (SiO₂ and AlN) to about 1 over (Nb₂O₅), so whether a level near an edge is in a real film's gap isn't settled.", "check_against_measurements": "In HSE06, eleven vertical levels in amorphous oxides were 0.9 eV from measured absorption, photoemission and detrapping energies (root mean square), which misses our bar of 0.6, though an absorption also has the attraction that these leave out. The error in a change was 1.2 eV, against 2.1 for predicting none. HSE06's thermodynamic levels in two silicate glasses failed against redox potentials in melts: under 80% of pairs were in order, and changes were worse than predicting none. A melt compensates each charge and these cells don't, and the errors follow the defect's charge, by about 1 eV for each unit.", "warnings": ["Some of these results are doubtful; see the notes after them."], "definitions": "A level is the Fermi level at which two relaxed charges are equal in energy, whatever barrier lies between them. A vertical level keeps the atoms of its first charge, and has no attraction between electron and hole. Each method's edges are its own highest filled and lowest empty levels of the same cell with nothing added. They can be tail states, and they and the film's own traps can lie on the miscoordinated atoms that a fast quench leaves. U is the level at which a charge gains an electron less that at which it loses one. It is given only at sites where every carrier is on or beside the defect, so its mean needn't be the difference of the mean levels. A carrier counts as spread if under about half of it lies in a sphere of 15 atoms' volume. So small a cell can't hold a shallow, hydrogen-like state. A state with no unpaired electron is spin-restricted. Each method has its own state of each charge, which is the lowest that it found, except that one with a spread carrier has to be 0.7 eV lower to count, and one with a carrier trapped elsewhere 0.5 eV. Charges that weren't tried can be lower, as the film itself can trap further carriers. A bond is any contact within 0.45 Å of the covalent radii's sum that no third atom bridges at over 80°. Formation energies have the Fermi level at the method's own valence edge, and exchange atoms with Si and O₂ molecules. They leave out what the glass itself gained, where undoing the defect shows a gain. An atom's spin or share is that in its Voronoi cell.", "charges_tried": ["+2", "+1", "0", "−1", "−2"], "site": "3 of 6", "place_angstrom": [3.64, 11.32, 11.55], "bonds_of_the_O_that_was_there_in_r2scan": "Si at 1.61, Si at 1.62 Å", "the_host_cells_atoms_by_number_of_bonds_in_r2scan": {"O": {"2": 72}, "Si": {"4": 36}}, "structure_before_relaxing_made_from_the_r2scan_host": {"lattice_angstrom": [[11.573, 0.278, -0.173], [0.278, 11.647, -0.398], [-0.173, -0.398, 12.012]], "positions_angstrom": {"O1": [11.55, 1.8, 0.83], "O2": [6.22, 11.76, 7.34], "O3": [9.06, 4.94, 7.55], "O4": [9.46, 1.67, 4.5], "O5": [2.82, 9.29, 10.07], "O6": [7.83, 0.16, 9.58], "O7": [5.97, 9.45, 3.18], "O8": [5.04, 8.09, 9.3], "O9": [9.36, 8.62, 0.98], "O10": [10.92, 0.62, 6.37], "O11": [7.13, 5.08, 9.16], "O12": [0.29, 8.32, 0.13], "O13": [6.18, 2.17, 6.28], "O14": [11.46, 4.52, 8.47], "O15": [6.84, 6.25, 6.73], "O16": [9.42, 6.23, 2.07], "O17": [9.95, 2.42, 8.13], "O18": [7.97, 3.73, 5.26], "O19": [4.25, 6.67, 6.3], "O20": [4.4, 7.66, 2.12], "O21": [7.16, 9.54, 8.37], "O22": [1.06, 10.72, 11.32], "O23": [9.03, 8.34, 3.58], "O24": [0.81, 1.28, 8.5], "O25": [10.84, 4.31, 1.14], "O26": [2.21, 3.88, 9.85], "O27": [11.27, 8.5, 5.04], "O28": [9.69, 3.98, 3.41], "O29": [7.28, 8.12, 10.61], "O30": [9.84, 0.25, 11.17], "O31": [7.1, 7.46, 2.0], "O32": [9.38, 9.54, 9.69], "O33": [6.67, 11.41, 4.75], "O34": [1.03, 6.26, 1.43], "O35": [5.77, 2.05, 1.22], "O36": [2.91, 9.65, 0.79], "O37": [0.55, 5.64, 10.83], "O38": [10.62, 11.47, 8.32], "O39": [3.7, 2.53, 2.79], "O40": [3.81, 9.52, 7.5], "O41": [4.88, 0.26, 3.14], "O42": [10.87, 10.9, 0.81], "O43": [11.3, 9.16, 2.58], "O44": [2.97, 0.24, 9.46], "O45": [2.83, 4.79, 7.46], "O46": [3.2, 2.32, 7.94], "O47": [2.83, 7.27, -0.07], "O48": [8.33, 0.5, 6.56], "O49": [5.54, 6.06, 10.92], "O50": [5.14, 8.74, -0.09], "O51": [2.07, 9.24, 5.57], "O52": [10.55, 3.68, 5.95], "O53": [6.18, 2.53, 3.71], "O54": [4.28, 10.4, 4.9], "O55": [2.76, 7.27, 8.41], "O56": [4.34, 1.89, 10.96], "O57": [8.51, 7.28, 8.47], "O58": [1.81, 7.33, 3.75], "O59": [1.57, 6.69, 6.22], "O60": [5.64, 11.17, 9.85], "O61": [9.91, 10.68, 4.3], "O62": [0.06, 3.0, 11.02], "O63": [4.72, 4.18, 9.17], "O64": [2.75, 4.99, 2.92], "O65": [5.87, 7.0, 4.3], "O66": [11.7, 5.56, 3.37], "O67": [1.82, 3.33, 1.11], "O68": [5.49, 4.56, 5.28], "O69": [2.43, 0.01, 6.89], "O70": [6.23, 3.59, 11.29], "O71": [4.28, 4.17, 0.85], "Si72": [10.28, 3.91, 7.55], "Si73": [9.55, 11.15, 9.48], "Si74": [2.54, 10.13, 11.44], "Si75": [1.23, 6.99, 0.02], "Si76": [10.85, 9.31, 1.02], "Si77": [2.36, 0.97, 8.18], "Si78": [3.82, 8.29, 0.74], "Si79": [5.73, 7.65, 10.69], "Si80": [1.28, 7.89, 5.18], "Si81": [9.57, 0.42, 5.51], "Si82": [10.37, 9.19, 3.91], "Si83": [8.11, 8.6, 9.3], "Si84": [7.85, 5.89, 7.96], "Si85": [3.59, 8.6, 8.82], "Si86": [5.63, 6.13, 5.65], "Si87": [6.75, 11.07, 8.69], "Si88": [8.7, 7.67, 2.13], "Si89": [5.91, 4.7, 10.13], "Si90": [0.65, 4.19, 10.08], "Si91": [2.87, 6.34, 7.09], "Si92": [5.47, 10.8, 3.89], "Si93": [10.89, 1.11, 7.92], "Si94": [5.82, 7.87, 2.92], "Si95": [3.24, 10.19, 6.12], "Si96": [6.72, 0.65, 6.44], "Si97": [4.03, 0.35, 10.66], "Si98": [0.32, 3.05, 0.6], "Si99": [9.45, 3.27, 4.8], "Si100": [10.43, 5.05, 2.49], "Si101": [5.29, 3.13, 0.09], "Si102": [1.47, 5.98, 2.95], "Si103": [3.26, 3.78, 8.63], "Si104": [3.12, 3.77, 1.92], "Si105": [5.14, 1.8, 2.71], "Si106": [6.44, 3.27, 5.12], "Si107": [11.2, 0.36, 0.21], "Si108": [3.64, 11.32, 11.55]}}, "gap_in_hse06_ev": 7.48, "gap_in_r2scan_ev": 6.37, "levels": [{"charges": "+2/+1", "above_valence_edge_in_hse06_ev": 2.65, "below_conduction_edge_in_hse06_ev": 4.83, "above_valence_edge_in_r2scan_ev": 1.64}, {"charges": "+1/0", "above_valence_edge_in_hse06_ev": 3.66, "below_conduction_edge_in_hse06_ev": 3.82, "above_valence_edge_in_r2scan_ev": 2.84}, {"charges": "0/−1", "above_valence_edge_in_hse06_ev": 6.56, "below_conduction_edge_in_hse06_ev": 0.92, "above_valence_edge_in_r2scan_ev": 5.61}, {"charges": "−1/−2", "above_valence_edge_in_hse06_ev": 7.15, "below_conduction_edge_in_hse06_ev": 0.32, "above_valence_edge_in_r2scan_ev": 6.29}], "vertical_levels": [{"from_charge": "+2", "to_charge": "+1", "above_valence_edge_in_hse06_ev": 4.91, "below_conduction_edge_in_hse06_ev": 2.57}, {"from_charge": "+1", "to_charge": "+2", "above_valence_edge_in_hse06_ev": 0.21, "below_conduction_edge_in_hse06_ev": 7.26}, {"from_charge": "+1", "to_charge": "0", "above_valence_edge_in_hse06_ev": 4.9, "below_conduction_edge_in_hse06_ev": 2.58}, {"from_charge": "0", "to_charge": "+1", "above_valence_edge_in_hse06_ev": 2.38, "below_conduction_edge_in_hse06_ev": 5.1}, {"from_charge": "0", "to_charge": "−1", "above_valence_edge_in_hse06_ev": 8.08, "below_conduction_edge_in_hse06_ev": -0.6, "notes_on_hse06": ["Here it lies within the conduction band."]}, {"from_charge": "−1", "to_charge": "0", "above_valence_edge_in_hse06_ev": 4.23, "below_conduction_edge_in_hse06_ev": 3.25}, {"from_charge": "−1", "to_charge": "−2", "above_valence_edge_in_hse06_ev": 8.34, "below_conduction_edge_in_hse06_ev": -0.86, "notes_on_hse06": ["Here it lies within the conduction band."]}, {"from_charge": "−2", "to_charge": "−1", "above_valence_edge_in_hse06_ev": 5.9, "below_conduction_edge_in_hse06_ev": 1.58}], "u_by_charge_in_hse06_ev": {"+1": 1.01, "0": 2.9, "−1": 0.59}, "states_in_hse06": [{"charge": "+2", "unpaired_electrons": 0, "carriers": "on or beside the defect", "lowest_of_the_charges_tried_at_fermi_levels": "below 2.65 eV", "formation_energy_in_r2scan_ev": 3.09, "correction_included_in_hse06_ev": 1.73, "bonds_of_the_added_Si": "O at 1.65, O at 1.80, Si at 2.33, Si at 2.37 Å", "new_bonds_between_anions": ["O36–Si108 at 1.65 Å", "O50–Si108 at 1.80 Å"], "unpaired_electrons_tried_in_either_method": [0, 2], "starts": {"HSE06": 1, "r²SCAN": 12}, "largest_force_ev_per_angstrom": 0.035, "relaxed_positions_of_atoms_that_moved_over_0.15_angstrom": {"O1": [11.73, 1.72, 0.58], "O2": [6.15, 11.69, 7.2], "O3": [9.01, 4.88, 7.72], "O4": [9.68, 1.72, 4.5], "O5": [2.18, 9.21, 8.98], "O6": [7.71, 0.2, 9.48], "O8": [4.69, 8.48, 9.43], "O11": [7.04, 5.25, 9.29], "O13": [6.03, 2.1, 6.17], "O16": [9.54, 6.25, 1.96], "O18": [8.06, 3.52, 5.49], "O19": [4.24, 6.36, 6.01], "O20": [4.59, 7.47, 2.14], "O22": [0.72, 10.68, 10.76], "O24": [0.79, 1.06, 8.68], "O25": [10.83, 4.08, 1.33], "O28": [9.57, 4.17, 3.59], "O29": [7.06, 8.17, 10.55], "O30": [9.58, 0.3, 11.23], "O32": [9.21, 9.58, 9.75], "O34": [1.13, 6.11, 1.4], "O36": [3.36, 9.89, 1.33], "O37": [0.68, 5.8, 10.8], "O39": [3.89, 2.56, 2.93], "O40": [4.01, 9.14, 7.04], "O41": [5.02, 0.24, 2.95], "O42": [10.98, 10.95, 0.72], "O44": [2.73, 0.0, 9.97], "O45": [2.8, 4.47, 7.25], "O46": [3.24, 2.08, 8.32], "O47": [2.78, 7.57, 0.12], "O49": [5.2, 6.22, 10.8], "O50": [4.95, 9.01, -0.11], "O53": [6.47, 2.41, 3.65], "O54": [4.16, 10.59, 4.71], "O55": [3.08, 6.87, 8.25], "O56": [4.17, 1.84, 11.15], "O62": [0.18, 3.19, 11.18], "O64": [2.76, 4.95, 3.09], "O65": [6.09, 7.03, 4.35], "O67": [1.84, 3.2, 1.36], "O68": [5.69, 4.51, 5.02], "O69": [2.57, -0.23, 7.23], "O70": [6.02, 3.74, 11.28], "Si73": [9.39, 11.19, 9.5], "Si74": [2.13, 10.22, 10.23], "Si77": [2.32, 0.78, 8.42], "Si78": [3.83, 8.32, 1.05], "Si79": [5.51, 7.78, 10.6], "Si85": [3.48, 8.41, 8.37], "Si86": [5.74, 6.02, 5.56], "Si89": [5.74, 4.83, 10.11], "Si91": [2.92, 6.03, 6.87], "Si94": [5.98, 7.82, 2.96], "Si95": [3.28, 10.12, 5.96], "Si97": [4.15, 0.27, 10.96], "Si104": [3.15, 3.74, 2.11], "Si105": [5.32, 1.82, 2.7], "Si106": [6.56, 3.16, 5.07], "Si107": [11.1, 0.38, 0.01], "Si108": [3.74, 10.08, 11.9]}}, {"charge": "+1", "unpaired_electrons": 1, "carriers": "on or beside the defect", "lowest_of_the_charges_tried_at_fermi_levels": "above 2.65 eV and below 3.66 eV", "formation_energy_in_r2scan_ev": 4.74, "correction_included_in_hse06_ev": 0.48, "bonds_of_the_added_Si": "O at 1.63, Si at 2.30, Si at 2.36 Å", "new_bonds_between_anions": ["O36–Si108 at 1.63 Å"], "atoms_with_most_spin": [{"atom": "Si108", "spin": 0.67}], "unpaired_electrons_tried_in_either_method": [1, 3], "starts": {"HSE06": 1, "r²SCAN": 17}, "largest_force_ev_per_angstrom": 0.025, "relaxed_positions_of_atoms_that_moved_over_0.15_angstrom": {"O1": [11.64, 1.8, 0.42], "O2": [6.06, 11.69, 7.23], "O5": [2.24, 9.19, 9.35], "O6": [7.45, 0.2, 9.61], "O8": [4.75, 8.24, 9.51], "O10": [10.84, 0.66, 6.51], "O12": [0.31, 8.43, 0.23], "O14": [11.52, 4.67, 8.47], "O17": [9.95, 2.59, 8.2], "O18": [8.03, 3.6, 5.41], "O19": [4.23, 6.47, 6.1], "O20": [4.5, 7.53, 2.2], "O21": [6.96, 9.5, 8.33], "O22": [0.39, 10.72, 10.57], "O24": [0.65, 1.15, 8.73], "O25": [10.81, 4.16, 1.22], "O26": [2.28, 4.07, 9.81], "O28": [9.61, 4.13, 3.5], "O29": [7.15, 8.05, 10.53], "O30": [9.34, 0.35, 11.31], "O32": [9.14, 9.64, 9.71], "O34": [1.15, 6.21, 1.33], "O36": [3.49, 9.91, 1.37], "O37": [0.71, 5.91, 10.75], "O38": [10.24, 11.65, 8.41], "O40": [3.94, 9.23, 7.28], "O42": [10.96, 11.02, 0.73], "O43": [11.3, 9.37, 2.62], "O44": [2.54, 0.08, 10.04], "O45": [2.87, 4.5, 7.27], "O46": [3.13, 2.09, 8.33], "O47": [2.82, 7.7, 0.06], "O49": [5.37, 6.03, 10.79], "O50": [5.26, 8.72, 0.04], "O53": [6.34, 2.45, 3.69], "O54": [4.16, 10.61, 4.89], "O55": [2.9, 6.93, 8.29], "O56": [4.26, 1.79, 11.06], "O59": [1.6, 6.58, 6.1], "O60": [5.31, 11.06, 9.7], "O62": [0.15, 3.31, 11.07], "O63": [4.77, 4.06, 9.05], "O65": [6.05, 7.01, 4.35], "O68": [5.6, 4.52, 5.12], "O69": [2.39, -0.23, 7.31], "Si73": [9.19, 11.27, 9.54], "Si74": [1.94, 10.36, 10.41], "Si75": [1.29, 7.16, 0.05], "Si76": [10.86, 9.45, 1.07], "Si77": [2.19, 0.81, 8.49], "Si78": [3.97, 8.4, 0.95], "Si85": [3.46, 8.4, 8.59], "Si87": [6.5, 11.01, 8.6], "Si90": [0.73, 4.44, 10.06], "Si91": [2.89, 6.08, 6.92], "Si93": [10.71, 1.18, 8.03], "Si97": [4.01, 0.2, 11.02], "Si107": [10.94, 0.44, -0.04], "Si108": [3.11, 10.76, 12.35]}}, {"charge": "0", "unpaired_electrons": 0, "carriers": "on or beside the defect", "lowest_of_the_charges_tried_at_fermi_levels": "above 3.66 eV and below 6.56 eV", "formation_energy_in_r2scan_ev": 7.57, "bonds_of_the_added_Si": "O at 1.69, Si at 2.33, Si at 2.40 Å", "new_bonds_between_anions": ["O36–Si108 at 1.69 Å"], "unpaired_electrons_tried_in_either_method": [0, 2], "starts": {"HSE06": 1, "r²SCAN": 18}, "largest_force_ev_per_angstrom": 0.034, "relaxed_positions_of_atoms_that_moved_over_0.15_angstrom": {"O1": [11.55, 1.84, 0.4], "O2": [6.07, 11.7, 7.24], "O4": [9.6, 1.73, 4.51], "O5": [2.26, 9.19, 9.4], "O6": [7.45, 0.16, 9.61], "O8": [4.77, 8.16, 9.45], "O9": [9.39, 8.77, 1.01], "O10": [10.85, 0.69, 6.5], "O14": [11.5, 4.69, 8.47], "O17": [9.95, 2.58, 8.21], "O18": [8.03, 3.61, 5.4], "O19": [4.22, 6.47, 6.1], "O20": [4.5, 7.55, 2.16], "O21": [6.98, 9.48, 8.28], "O22": [0.43, 10.72, 10.55], "O24": [0.66, 1.18, 8.72], "O26": [2.27, 4.07, 9.8], "O28": [9.64, 4.16, 3.51], "O29": [7.16, 8.03, 10.5], "O30": [9.36, 0.3, 11.29], "O32": [9.15, 9.61, 9.66], "O34": [1.16, 6.23, 1.3], "O36": [3.5, 9.94, 1.4], "O37": [0.73, 5.94, 10.72], "O38": [10.24, 11.64, 8.38], "O39": [3.82, 2.61, 2.87], "O40": [3.93, 9.23, 7.29], "O42": [10.97, 11.04, 0.72], "O43": [11.31, 9.37, 2.61], "O44": [2.54, 0.09, 10.02], "O45": [2.86, 4.51, 7.26], "O46": [3.12, 2.09, 8.3], "O47": [2.83, 7.75, 0.03], "O49": [5.4, 6.01, 10.82], "O50": [5.27, 8.73, 0.01], "O53": [6.36, 2.45, 3.68], "O54": [4.17, 10.61, 4.91], "O55": [2.85, 6.95, 8.27], "O56": [4.33, 1.66, 11.02], "O59": [1.6, 6.57, 6.07], "O60": [5.3, 10.97, 9.68], "O62": [0.15, 3.34, 11.08], "O63": [4.76, 4.08, 9.04], "O65": [6.02, 6.98, 4.31], "O67": [1.76, 3.27, 1.27], "O68": [5.59, 4.51, 5.12], "O69": [2.38, -0.22, 7.3], "O71": [4.19, 4.07, 0.76], "Si73": [9.2, 11.23, 9.53], "Si74": [2.01, 10.36, 10.51], "Si75": [1.3, 7.19, 0.02], "Si76": [10.87, 9.47, 1.06], "Si77": [2.2, 0.8, 8.52], "Si78": [3.97, 8.48, 0.92], "Si83": [7.97, 8.6, 9.22], "Si85": [3.45, 8.41, 8.61], "Si87": [6.48, 10.98, 8.61], "Si90": [0.73, 4.45, 10.06], "Si91": [2.88, 6.08, 6.91], "Si93": [10.73, 1.18, 8.03], "Si97": [3.99, 0.06, 11.09], "Si107": [10.98, 0.43, -0.07], "Si108": [2.95, 10.95, 12.56]}}, {"charge": "−1", "unpaired_electrons": 1, "carriers": "on or beside the defect", "lowest_of_the_charges_tried_at_fermi_levels": "above 6.56 eV and below 7.15 eV", "formation_energy_in_r2scan_ev": 13.19, "correction_included_in_hse06_ev": 0.31, "bonds_of_the_added_Si": "Si at 2.22, Si at 2.23 Å", "atoms_with_most_spin": [{"atom": "Si108", "spin": 0.66}], "other_minima": [{"uncorrected_energy_over_this_in_hse06_ev": 0.17, "unpaired_electrons": 1}], "unpaired_electrons_tried_in_either_method": [1], "starts": {"HSE06": 2, "r²SCAN": 15}, "largest_force_ev_per_angstrom": 0.018, "relaxed_positions_of_atoms_that_moved_over_0.15_angstrom": {"O4": [9.6, 1.66, 4.54], "O8": [4.99, 8.29, 9.25], "O13": [6.11, 2.09, 6.18], "O18": [8.05, 3.61, 5.45], "O22": [0.75, 10.48, 11.2], "O25": [10.75, 4.17, 1.2], "O30": [9.65, 0.27, 11.27], "O33": [6.76, 11.26, 4.79], "O35": [5.94, 2.24, 1.2], "O36": [2.7, 9.47, 0.74], "O39": [3.93, 2.75, 2.93], "O40": [3.68, 9.54, 7.41], "O41": [5.07, 0.38, 3.19], "O44": [3.13, 0.3, 9.4], "O49": [5.44, 6.18, 10.73], "O51": [2.06, 9.33, 5.37], "O53": [6.41, 2.59, 3.65], "O56": [4.81, 1.9, 10.68], "O59": [1.69, 6.79, 6.17], "O62": [0.16, 2.98, 11.14], "O64": [2.84, 5.08, 2.82], "O67": [1.71, 3.28, 1.41], "O70": [6.23, 3.82, 11.33], "O71": [4.14, 4.03, 0.65], "Si74": [2.34, 10.13, 11.45], "Si79": [5.64, 7.77, 10.62], "Si105": [5.3, 1.91, 2.68], "Si107": [11.06, 0.29, 0.21], "Si108": [3.43, 11.88, 12.29]}}, {"charge": "−2", "unpaired_electrons": 0, "lowest_of_the_charges_tried_at_fermi_levels": "above 7.15 eV", "formation_energy_in_r2scan_ev": 19.47, "correction_included_in_hse06_ev": 1.41, "bonds_of_the_added_Si": "Si at 2.19, Si at 2.22, Si at 2.48 Å", "other_minima": [{"uncorrected_energy_over_this_in_hse06_ev": 0.13, "unpaired_electrons": 0}], "unpaired_electrons_tried_in_either_method": [0], "starts": {"HSE06": 2, "r²SCAN": 9}, "largest_force_ev_per_angstrom": 0.045, "relaxed_positions_of_atoms_that_moved_over_0.15_angstrom": {"O4": [9.63, 1.65, 4.45], "O5": [2.74, 9.35, 10.18], "O8": [5.03, 8.41, 9.3], "O13": [6.11, 2.07, 6.12], "O18": [7.95, 3.56, 5.2], "O22": [0.91, 10.56, 11.35], "O33": [6.78, 11.19, 4.8], "O35": [5.94, 2.36, 1.16], "O36": [2.77, 9.5, 0.88], "O39": [3.82, 2.77, 2.87], "O40": [3.52, 9.5, 7.52], "O41": [4.76, 0.31, 3.45], "O44": [3.17, 0.3, 9.45], "O49": [5.43, 6.26, 10.71], "O51": [1.97, 9.4, 5.41], "O53": [6.19, 2.36, 3.54], "O54": [4.37, 10.28, 5.07], "O55": [2.88, 7.23, 8.56], "O56": [4.86, 2.01, 10.61], "O59": [1.67, 6.92, 6.32], "O63": [4.69, 4.32, 9.1], "O64": [2.85, 5.13, 2.78], "O67": [1.66, 3.45, 1.32], "O68": [5.54, 4.49, 5.15], "O70": [6.23, 3.92, 11.32], "O71": [4.12, 4.13, 0.59], "Si74": [2.5, 10.22, 11.63], "Si79": [5.69, 7.84, 10.64], "Si85": [3.49, 8.7, 8.93], "Si89": [5.85, 4.86, 10.06], "Si97": [4.22, 0.49, 10.72], "Si101": [5.36, 3.24, -0.04], "Si105": [5.01, 1.67, 2.46], "Si106": [6.41, 3.12, 4.91], "Si108": [3.61, 12.01, 12.32]}}], "notes_on_the_results": {"warnings": ["HSE06 often shares a hole between two O in silica, as at five of our six sites of Al there, where spin resonance finds it on one."]}}